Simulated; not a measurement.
{"formula": "Na2Li2IrO4", "space_group": "C2/m", "property": "band gap", "method": {"name": "HSE06, without phonons or spin–orbit coupling", "program": "The DFT code (and the DFT code for the ground state's spin–orbit coupling)", "known_error": "In our one test on a magnet of a 4d or 5d metal HSE06's gap was about 2 eV wider than the measured one, and in 44 magnetic insulators of 3d metals it missed by 0.7 eV on average."}, "notes": ["The least direct gap is taken within one spin.", "HSE06's band edges were sought on its k-mesh, at points where the ground state's bands lie at or near their edges, and where its own levels pointed to a narrower gap. So a place that symmetry doesn't fix is usually taken from those bands, and is only rough.", "HSE06 with spin–orbit coupling isn't set up here for magnets.", "Spin–orbit coupling, which is left out, may change this gap.", "An atomic sphere holds only a third to three quarters of a 4d or 5d ion's spin.", "Coordinates of k are in the reciprocal axes of the conventional cell.", "The remaining notes are on the crystal's structure and ground state.", "The ground state's two gaps alone don't show whether spin–orbit coupling has inverted the bands.", "The magnetic orders were compared without spin–orbit coupling, which is strong on Ir, and can change which is lowest.", "r²SCAN can choose the wrong magnetic order, or give one to a crystal that really has none."], "caution": "Some of these results are doubtful; see the notes after them.", "structure": {"cell": {"a": 10.469, "b": 3.194, "c": 7.629, "beta": 128.19}, "sites": [["Na", "4i", 0.1688, 0, 0.7859], ["Li", "4i", 0.3406, 0, 0.6259], ["Ir", "2a", 0, 0, 0], ["O", "4i", 0.221, 0, 0.307], ["O", "4i", 0.4384, 0, 0.1035]], "relaxed_in": "r²SCAN", "starting_structure": "a calculated one from the Alexandria database"}, "values": {"band_gap_eV": 1.49, "gap_type": "indirect", "valence_top_at": "zone-boundary point k = (0, 0, 0.5)", "conduction_bottom_at": "near k = (0.94, 0.27, −0.21)", "least_direct_gap_eV": 1.6, "least_direct_gap_at": "near k = (0.68, 0.27, −0.06)", "band_gap_with_spin_orbit_eV": null, "sizes_of_the_largest_moments_within_atomic_spheres_μB": {"Ir": 0.52}}, "ground_state": {"method": "r²SCAN", "program": "The DFT code, and the DFT code for spin–orbit coupling, in r²SCAN's locally collinear form", "energy_above_hull_meV_per_atom": 30, "band_gap_eV": 0.17, "band_gap_with_spin_orbit_eV": 0.38, "magnetic_order": "ferromagnetic", "kind_of_order_is_decided_in_this_method": false}, "notes_on_the_results": {"notes": ["Both edges belong to the minority spin.", "HSE06 can hold up moments and open a false gap in a compound of a 4d or 5d metal that is really a metal, as many ruthenates and molybdates are.", "The remaining notes are on the crystal's structure and ground state.", "The magnetic order is undecided, since an order that lay near or below parallel spins in rougher runs has no final run on this structure.", "A distortion to a lower symmetry strains the crystal by up to 0.5% and shifts atoms by up to 0.02 Å, which is averaged out in the structure that is given.", "Spin–orbit coupling takes the ground state's largest spin moment from 0.49 to 0.30 μB.", "The two runs' gaps are 0.38 eV with the coupling and 0.19 eV without it. The gap with the coupling is given as it stands, so its difference from the ground state's own gap includes the change of PAW data. The spins' common axis was held where it started, and another may be lower in energy.", "With spin–orbit coupling, Ir's spin density can point many ways within each atom, and r²SCAN has no unique form for that. The run with it takes the locally collinear form, which follows the spin's direction at each point. The gap and Ir's spin can depend strongly on that choice, and on the code. The projected form, which is the DFT code's default and takes only the spin along one axis, tends to give narrower gaps, and the multicollinear form wider ones. None is known to be the most accurate."]}, "run_times": {"this_property": ["HSE06 single point with band energies, 2 runs (9 atoms, 72 k-points, spin-polarised): 32 s (bands at 14 k-points) and 33 s (bands at 8 k-points) on 16 vCPUs (Intel Xeon)."]}}